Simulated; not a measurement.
{"formula": "Hf3TiP4", "space_group": "P3m1", "property": "optical response and colour of a metal", "method": {"name": "r²SCAN", "program": "dft", "known_error": "In our tests on 21 metals, its reflectance near 633 nm missed the measured one by 4 percentage points in the median, but by 19 to 28 in copper, TiN and AuAl₂, and in an earlier test by 38 in VN."}, "notes": ["The spectrum is that of independent particles, without local fields or spin–orbit coupling. The free electrons' damping isn't calculated, but taken as 0.1 eV. The transitions between bands are smeared by 0.1 eV, and their lifetimes, which would smooth peaks and dips, are left out.", "A reflectance is a flat surface's at normal incidence, and the colour is that of its mirror reflection in daylight. They and ε are means over polarisations. The film is free-standing and has that mean ε, and the sunlight is AM1.5G. The sphere is far smaller than the wavelength, and a value for a range is a mean over photon energy.", "The lowest plasmon is taken as the first energy at which ε₁ rises through zero with an ε₂ under 2, or under 5 if that zero is sharp. The strongest peak of energy loss can lie far higher. Over 8 eV ε₁ often grazes zero, so the plasmon can be many eV wide, and another zero could have counted. Its energy hasn't been tested against measurement."], "structure": {"cell": {"a": 3.63, "c": 12.176}, "sites": [["Hf", "1a", 0, 0, 0], ["Hf", "1a", 0, 0, 0.2725], ["Hf", "1b", "1/3", "2/3", 0.5126], ["Ti", "1b", "1/3", "2/3", 0.7748], ["P", "1a", 0, 0, 0.6477], ["P", "1b", "1/3", "2/3", 0.1364], ["P", "1c", "2/3", "1/3", 0.3923], ["P", "1c", "2/3", "1/3", 0.8797]], "relaxed_in": "r²SCAN", "starting_structure": "a calculated one from the Open Quantum Materials Database"}, "values": {"unscreened_plasma_energy_of_free_electrons_eV": 3.05, "least_unscreened_plasma_energy_over_polarisations_eV": 2.15, "polarisation_of_plasmon_and_onset": "across c", "lowest_plasmon_eV": 19.66, "interband_onset_eV": null, "reflectance_percent": {"450 nm": 42, "550 nm": 50, "633 nm": 54, "650 nm": 54}, "permittivity_at_633_nm": {"ε1": -1.9, "ε2": 20}, "interband_ε2": {"0.5 eV": 49, "0.75 eV": 42, "1 eV": 35, "1.25 eV": 30, "1.5 eV": 25, "2 eV": 19, "3 eV": 9.9, "5 eV": 9.8}, "plasmonic_quality_−ε1/ε2_at_633_nm": 0.1, "colour_CIELAB": {"L*": 76, "a*": 0, "b*": 8, "C*": 8}, "sunlight_absorbed_by_an_opaque_piece_percent": 45, "daylight_through_a_10_nm_film_percent": 28, "width_of_hyperbolic_range_eV": 0.0, "absorption_of_a_small_sphere_in_water_um2_per_um3": {"400 to 700 nm": 17, "700 to 1350 nm": 5.3}, "mean_interband_ε2_from_800_to_2500_nm": 36}, "ground_state": {"method": "r²SCAN", "program": "dft", "energy_above_hull_meV_per_atom": 5, "magnetic_order": "none"}, "notes_on_the_results": {"notes": ["The free electrons' plasma energy is 3.05 eV (3.4 across c and 2.2 along c). The plasmon is given for light polarised across c, where the crystal conducts best. That polarisation's ε₁ first rises through zero at 1.88 eV, but with an ε₂ of 15 that is too damped to count as a plasmon. The lowest zero that is sharp, or has little loss, is the plasmon at 19.66 eV.", "For light polarised across c, the ε₂ of the transitions between bands is already over 1 at 0.3 eV, the lowest energy that is looked at, so no onset is given. A clear window, in which it stays under 1 just above the plasmon, is looked for only where the plasmon lies under 5 eV.", "At 633 nm, by axis, ε is 0.33 + 15i across c and −6.4 + 29i along c. Depending on the polarisation, it reflects 49% across c and 64% along c, a contrast of 15 points.", "The absorption of a small sphere of it in water has no strong, clear peak between 0.5 and 5 eV, but rises to 49 μm² per μm³ by 5 eV. The sphere's plasmon needs ε₁ near −3.5 and a small ε₂.", "From 1.88 eV to 3.35 eV, ε₁ is negative for one polarisation and positive for another, and that is the widest of several such stretches. But to count as hyperbolic it has to be larger in size than ε₂ in both, and no such range is 0.05 eV wide. Within that stretch it comes nearest at 2.73 eV, where ε is 2.9 + 9.6i across c and −4.2 + 14i along c."]}, "run_times": {"this_property": ["r²SCAN single point with independent-particle optics (8 atoms, 576 k-points, 120 bands, k·p interpolation between the k-points): 1.7 min on 4 vCPUs (AMD EPYC)."]}}